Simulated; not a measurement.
{"formula": "Sc2CrNpO8", "space_group": "Cmmm", "property": "effective masses", "method": {"name": "r²SCAN without spin–orbit coupling or phonons, as the bare bands' conductivity masses, averaged over each edge's carriers at 300 K", "program": "The DFT code and BoltzTraP2 26.3.1"}, "notes": ["A carrier's mass is the harmonic mean over directions.", "The distance to the next band is the least at one k-point, among the states within 0.1 eV of the edge.", "The masses are averaged over magnetic domains.", "The moments are held in their order, which a real crystal may have lost at 300 K. Another order, even of nearly the same energy, can halve or double a heavy mass.", "In reality an actinide's 5f bands are much changed by spin–orbit coupling and by correlation, which are left out, so the figures for any edge that is made of them are only a rough guide.", "The remaining notes are on the crystal's structure and ground state.", "A partly filled 5f shell has several states in r²SCAN, and a calculation can end in one that is up to 0.1 eV per atom above the lowest, with another gap and another ranking of the magnetic orders.", "The ground state's moments on neptunium are the spins alone, without the orbital moments that spin–orbit coupling brings. The real moments on neptunium, and their order, may be quite different, or they may vanish.", "r²SCAN puts the filled 5f levels of neptunium too high and the empty ones too low, so the real gap may be much wider than r²SCAN's, as it was by 1.5 to 2 eV in our tests of three dioxides.", "r²SCAN can choose the wrong magnetic order, or give one to a crystal that really has none."], "caution": "Some of these results are doubtful; see the notes after them.", "values": {"electron_mass_mₑ": 17, "electron_masses_by_direction_mₑ": {"along a": 15, "along b": 15, "along c": 21}, "electron_density_of_states_mass_mₑ": 10, "effective_density_of_conduction_states_at_300_K_per_cm3": 8.1e+20, "distance_to_the_next_conduction_band_of_its_spin_eV": 0.73, "hole_mass_mₑ": 14, "hole_masses_by_direction_mₑ": {"along a": 12, "along b": 13, "along c": 20}, "hole_density_of_states_mass_mₑ": 10, "effective_density_of_valence_states_at_300_K_per_cm3": 8.4e+20, "distance_to_the_next_valence_band_of_its_spin_eV": 0.28}, "structure": {"cell": {"a": 6.595, "b": 6.798, "c": 6.34}, "sites": [["Sc", "4k", 0, 0, 0.2364], ["Cr", "2b", 0.5, 0, 0], ["Np", "2c", 0.5, 0, 0.5], ["O", "4g", 0.2177, 0, 0], ["O", "4h", 0.1956, 0, 0.5], ["O", "8n", 0, 0.3117, 0.2377]], "relaxed_in": "r²SCAN", "starting_structure": "a calculated one from the Alexandria database"}, "ground_state": {"method": "r²SCAN", "program": "dft", "energy_above_hull_meV_per_atom": 70, "magnetic_order": "antiferromagnetic"}, "notes_on_the_results": {"notes": ["The gap of these bands, 0.67 eV, is well under HSE06's, 2.41, so their edges may be other states than the real ones, or have other shapes.", "The magnetic cell is twice as large as the crystal's primitive cell. That folds the bands, so the next band can be the same one, brought from another wavevector."], "on_the_method": {"known_error": "We have no test on magnets or on bands as narrow as its electrons' and holes', whose masses depend strongly on the functional, and whose real carriers often hop as small polarons."}}, "run_times": {"this_property": ["r²SCAN single point with band energies, 4 runs (24 atoms, 128 k-points, spin-polarised): from 85 s (bands at 236 k-points) to 2.1 min (bands at 320 k-points) on 16 vCPUs (Intel Xeon), summing to 7.0 min.", "BoltzTraP2, band interpolation and Boltzmann transport (24 atoms, 8 bands, 262 irreducible k-points): 4 s on 4 vCPUs (Intel Xeon).", "Together these used 1.9 vCPU-hours."]}}